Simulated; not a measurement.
{"property": "formation energy and charge levels of a defect in a 2D semiconductor or insulator", "host": "monolayer WSe₂ (2H)", "formula": "WSe2", "defect": "O on a site of Se beside a vacancy on a site of Se in the same plane of atoms", "symbol": "O_Se–v_Se", "series": ["Atoms on a site of Se, beside a vacancy on a site of Se in the same plane of atoms, in monolayer WSe₂, with what is put in changing", "Monolayers with O on the site of an anion beside a vacancy on the site of an anion in the same plane of atoms, with the host changing"], "method": "Plane-wave PAW DFT in our DFT code, on a free-standing monolayer that repeats only in its plane, with no symmetry and no vibrations. r²SCAN+rVV10 made 59 rough relaxations in a cell of 48 sites at one k-point, from different sites, remade bonds, random moves and net spins, and from the lowest neutral shapes among 120 relaxations in the learned potential PET-MAD and in another. r²SCAN+rVV10 relaxed the lowest few at each charge in the main cell of 108 sites at Γ, and HSE06, which has no dispersion here, relaxed the lowest few of those, and each charge's shape at the next. r²SCAN+rVV10 also tried HSE06's lowest. rev-vdW-DF2 relaxed only r²SCAN+rVV10's lowest, or failing that HSE06's. Each of these three functionals has its own lattice, which is held. Forces were brought under 0.025 eV/Å. The charges from −2 to +2 were tried. The screened hybrid is a single point on HSE06's structure. It is r²SCAN with a share of exact exchange that follows the sheet's calculated screening, from 6% at short range to 100% at long range. Spin–orbit coupling is only in the values that name it, which are single points with any moment along the normal. Each listed charge's lowest state in the main cell was tested by our DFT code's search for lower electronic states. A charged cell is corrected to a lone defect by our own form of the dielectric-slab correction (after Komsa and others, Phys. Rev. X 4, 031044), with r²SCAN+rVV10's static polarisabilities and the far atoms' potentials. VASP 6.6.1 repeated r²SCAN+rVV10's structures as single points.", "lab_check_and_known_error": "This kind missed its lab check for levels, sites and ionisation energies, and passed it for the type of doping. The levels were measured by tunnelling in Mo and W dichalcogenides on substrates, while these sheets are free, and are themselves uncertain by 0.1 to 0.35 eV. With spin–orbit shifts added, HSE06's one-electron levels missed 21 measured depths by 0.30 eV on average (14% of the gap, against a mark of 10%), mostly by being shallower, and ordered 87% of clearly different pairs rightly. Its charge transition levels missed 12 by 0.29 eV (15%), the screened hybrid's by 0.27 (14%), and both ordered only 55% rightly. HSE06 had the measured type of doping in 24 of 26 cases, and the site, shape or spin in 10 of 14, some of them measured on thicker crystals, and two hosts' ionisation energies missed by 3% on average. Before doubtful measurements were set aside those were 25 of 29, 10 of 15 and, for three hosts, 6%. No formation energy was checked against a measurement. In r²SCAN+rVV10, and mostly in Mo and W dichalcogenides, a cell about twice as large moved formation energies and levels by 0.02 eV on average (under 1% of the mean energy or gap), though a shallow carrier's can move by 0.2. In that functional VASP repeated 49 formation energies to 0.02 eV on average (0.7% of their mean size), and 99 levels to under 0.01 eV (0.3% of the gap). In 59 cases from across this kind, a search with three times the starts found an HSE06 state that was over 0.1 eV lower (4% of a typical gap) at 10 of 195 charges, by up to 0.85 eV, though at none in a Mo or W dichalcogenide.", "definitions": "A defect counts as named while its guests stay near their sites and no other atom leaves its own by most of a bond. Other defects of the same atoms, such as swaps, weren't searched in full. Charge transition levels are thermodynamic, between the lowest shapes and spins found at each charge, and include the weakly screened energy of charging a sheet in vacuum. Of the band gaps, only the screened hybrid's and G₀W₀'s have that energy too, so a level just beyond another method's edge (a negative depth) can be inside a free sheet's gap. The screened hybrid's depths can be a few tenths of an eV too large, as its gap is mostly wider than G₀W₀'s and lacks spin–orbit coupling. A substrate or a dielectric would narrow the gap, and make donors and acceptors shallower. A carrier spreads over the cell if its mean weight on the outer half of the atoms is over 60% of that on all. A charge that is only such a carrier isn't counted, and a method that doesn't hold a charge has no value for its levels. A defect that is positive at mid-gap acts as a donor, and one that is negative as an acceptor, while a neutral one may still be a deep trap. There two charges are given where a level lies within 0.1 eV, and a neutral defect's spread carrier counts as given up. The screening length is 2π times the in-plane polarisability. One-electron levels are Kohn–Sham eigenvalues above that method's valence band, aligned by the far atoms with no charge correction. They're among the ten bands on either side of the last filled one, less those that spread over the cell. Without spin or spin–orbit coupling each holds two electrons. HSE06's solid reservoirs have r²SCAN+rVV10's cells, which are scaled to its own minimum unless they hold layers, chains or molecules. In a limit that is rich in one of the host's elements, the monolayer sets the other's, and no further compound is considered. A method in which the monolayer is unstable against its elements has no such limits. Heights count from the bent sheet, and nearest atoms are in Å from the defect's middle, with z along the normal. Moments are Hirshfeld's. A small v is a vacancy.", "notes": ["At the charge +2, r²SCAN+rVV10 didn't hold a further hole at the defect.", "At the charge +1, r²SCAN+rVV10 didn't hold a further hole at the defect.", "In r²SCAN+rVV10 the level to the charge -2 lies well inside the conduction band, and isn't listed."], "host_values": {"lattice_constants_Å": {"HSE06": [3.287], "r²SCAN+rVV10": [3.299], "rev-vdW-DF2": [3.304]}, "bonds_in_HSE06_Å": {"W–Se": [2.52]}, "band_gap_eV": {"HSE06": 2.08, "screened hybrid": 2.58, "r²SCAN+rVV10": 1.7, "rev-vdW-DF2": 1.6, "r²SCAN+rVV10 with spin–orbit coupling": 1.41, "G₀W₀ from r²SCAN, on HSE06's structure": 2.35}, "valence_band_from_the_vacuum_eV": {"HSE06": -5.47, "screened hybrid": -5.77, "r²SCAN+rVV10": -5.34, "rev-vdW-DF2": -5.31, "r²SCAN+rVV10 with spin–orbit coupling": -5.09}, "static_screening_length_in_r²SCAN+rVV10_Å": 44.1, "formation_energy_eV_per_formula_unit": {"HSE06": -1.94, "r²SCAN+rVV10": -1.62, "rev-vdW-DF2": -1.48}}, "formation_energy_when_neutral_eV": {"from O₂ gas and solid Se (P3_121)": {"HSE06": 1.54, "r²SCAN+rVV10": 1.12, "rev-vdW-DF2": 0.82, "r²SCAN+rVV10 in VASP": 1.08}, "on the two limits": "They are lower bounds, since a guest's own compounds with the host's elements may form first, which can raise them by several eV.", "W-rich, with O from O₂ gas": {"HSE06": -0.4, "r²SCAN+rVV10": -0.5, "rev-vdW-DF2": -0.66}, "Se-rich, with O from O₂ gas": {"HSE06": 1.54, "r²SCAN+rVV10": 1.12, "rev-vdW-DF2": 0.82}}, "energy_to_part_it_into_its_two_neutral_defects_eV": {"HSE06": 0.01, "r²SCAN+rVV10": 0.02, "rev-vdW-DF2": 0.02}, "charge_with_the_Fermi_level_at_mid_gap": {"HSE06": "0", "screened hybrid": "0", "r²SCAN+rVV10": "0", "rev-vdW-DF2": "0"}, "charges_stable_within_the_gap": {"HSE06": [0, -1], "screened hybrid": [0, -1]}, "charge_transition_levels": [{"transition": "(0/-1)", "from_the_vacuum_eV": {"HSE06": -3.82, "screened hybrid": -3.86, "r²SCAN+rVV10": -3.86, "rev-vdW-DF2": -3.85, "r²SCAN+rVV10 with spin–orbit coupling": -3.85, "r²SCAN+rVV10 in VASP": -3.87}, "above_the_valence_band_eV": {"HSE06": 1.65, "screened hybrid": 1.91, "r²SCAN+rVV10": 1.48, "rev-vdW-DF2": 1.46, "r²SCAN+rVV10 with spin–orbit coupling": 1.24}, "below_the_conduction_band_eV": {"HSE06": 0.42, "screened hybrid": 0.67, "r²SCAN+rVV10": 0.22, "rev-vdW-DF2": 0.14, "r²SCAN+rVV10 with spin–orbit coupling": 0.17}}], "agreement_of_the_methods": "HSE06, r²SCAN+rVV10 and rev-vdW-DF2 agree on the sign of the formation energy from the elements, and span 0.72 eV, or 47% of the largest. HSE06, screened hybrid, r²SCAN+rVV10 and rev-vdW-DF2 agree on its charge at mid-gap. From the vacuum, the 4 functionals' (0/-1) levels span 0.04 eV, or 2% of HSE06's gap.", "states": [{"charge": 0, "method": "HSE06", "net_spin_μB": 0, "structure": "One O lies 0.72 Å inwards and 0.08 Å sideways from a site of Se, with 3 W at 2.03, 2.05 and 2.08 Å. A site of Se is empty, and around it W–W is 3.03, 3.07 and 3.18 Å, against 3.29 Å in the perfect sheet. The two sites are 3.29 Å apart, in one plane of atoms. The sheet bends by 0.1 Å across the cell.", "Bader_charges_e": ["O -1.17"], "one_electron_levels_in_the_gap_eV": {"HSE06": ["1.67: empty, 68% on W, 29% on Se", "1.81: empty, 70% on W, 29% on Se"], "r²SCAN+rVV10 with spin–orbit coupling": ["0.99 (×2): empty", "1.22 (×2): empty"]}, "nearest_atoms": ["O 0.80 -1.39 0.80", "W 2.35 -0.55 -0.20", "W -0.69 -0.47 -0.27", "W 0.83 -3.23 -0.17", "W -2.31 2.27 -0.16", "W 0.72 2.25 -0.19", "Se 0.82 -1.47 -2.01", "Se 2.27 1.27 1.53", "Se -2.24 -1.32 1.52", "Se 0.78 4.09 1.55", "Se -3.93 1.39 1.57", "Se 3.98 -1.43 1.55", "Se -2.37 4.12 1.56", "Se -0.73 -4.19 1.58", "Se 2.42 -4.20 1.56", "Se -0.82 1.37 -1.95", "W -2.39 -3.31 -0.08"]}, {"charge": -1, "method": "HSE06", "net_spin_μB": 1, "structure": "One O lies 0.73 Å inwards from a site of Se, with 3 W at 2.03 and 2.06 (×2) Å. A site of Se is empty, and around it W–W is 2.93, 3.16 and 3.27 Å, against 3.29 Å in the perfect sheet. The two sites are 3.29 Å apart, in one plane of atoms. Of the host's atoms, these have drawn together: W–W from 3.29 to 2.93 Å. The sheet bends by 0.2 Å across the cell.", "largest_moments_μB": ["W 0.62", "W 0.17"], "Bader_charges_e": ["O -1.17"], "one_electron_levels_in_the_gap_eV": {"HSE06": ["0.97: up, filled, 69% on W, 29% on Se", "2.03: down, empty, 70% on W, 29% on Se"], "r²SCAN+rVV10 with spin–orbit coupling": ["0.79: filled", "1.34: empty"]}, "charge_correction_eV": 0.76, "nearest_atoms": ["O 0.80 -1.42 0.78", "W 2.35 -0.54 -0.21", "W 0.84 -3.22 -0.20", "W -0.69 -0.52 -0.33", "W -2.28 2.34 -0.16", "W 0.65 2.34 -0.18", "Se 0.87 -1.48 -2.05", "Se 2.23 1.31 1.51", "Se -2.23 -1.31 1.51", "Se -3.91 1.43 1.55", "Se 3.98 -1.41 1.55", "Se 0.75 4.15 1.57", "Se -0.74 -4.17 1.55", "Se -2.36 4.17 1.57", "Se 2.42 -4.19 1.54", "Se -0.82 1.38 -1.96", "W -2.40 -3.29 -0.10", "W 4.10 -3.31 -0.10"]}], "run_times": ["r²SCAN+rVV10 single point in our DFT code (48 atoms): 18 s on 4 vCPUs (AMD EPYC).", "r²SCAN+rVV10 rough relaxations of the search, up to eight in turn, in our DFT code, 14 runs (47 atoms): 59 to 2,145 s each on 4 vCPUs (AMD EPYC, Intel Xeon).", "relaxations with a learned potential, and not DFT (47 atoms): 6 s on one shared H100.", "relaxations with the learned potential PET-MAD, and not DFT (47 atoms): 104 s on 16 vCPUs (AMD EPYC).", "r²SCAN+rVV10 single point in our DFT code, 4 runs (107 to 108 atoms): 47 to 254 s each on 16 vCPUs (AMD EPYC, Intel Xeon).", "r²SCAN+rVV10 relaxation in our DFT code, 6 runs (107 atoms): 85 to 303 s each on 16 vCPUs (AMD EPYC, Intel Xeon).", "HSE06 single point in our DFT code (108 atoms): 17 s on one H200.", "HSE06 relaxation in our DFT code, 2 runs (107 atoms): 244 to 1,383 s each on 16 vCPUs (AMD EPYC, Intel Xeon).", "HSE06 search for a lower electronic state in our DFT code, 2 runs (107 atoms): 59 to 64 s each on one H200.", "r²SCAN+rVV10 search for a lower electronic state in our DFT code, 2 runs (107 atoms): 436 to 454 s each on 16 vCPUs (AMD EPYC, Intel Xeon).", "screened hybrid single point in our DFT code (108 atoms): 36 s on one H200.", "screened hybrid single point with a search for a lower electronic state in our DFT code, 2 runs (107 atoms): 49 to 148 s each on one H200.", "rev-vdW-DF2 single point in our DFT code (108 atoms): 42 s on 16 vCPUs (AMD EPYC).", "rev-vdW-DF2 relaxation with a search for a lower electronic state in our DFT code, 2 runs (107 atoms): 72 to 344 s each on 16 vCPUs (AMD EPYC, Intel Xeon).", "r²SCAN+rVV10 spin–orbit single point in our DFT code (108 atoms): 15 s on one H200.", "r²SCAN+rVV10 spin–orbit single point with a search for a lower electronic state in our DFT code (107 atoms): 26 s on one H100.", "r²SCAN+rVV10 spin–orbit single point with a search for a lower electronic state in our DFT code (107 atoms): 46 s on one H200."]}